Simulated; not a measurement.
{"formula": "Sr3Mg4Ga4", "space_group": "Immm", "property": "Bader charges", "method": {"name": "r²SCAN, with Bader's analysis of the density", "program": "our DFT code", "known_error": "In our tests on over 100 crystals, our DFT code's and VASP's mean charges of an element differed by 0.01 e in the median, and by about 0.3 e at most, in perchlorates, where our DFT code's match a calculation with all the electrons."}, "notes": ["Sites are numbered by element in the order of the structure's list, and are given only where an element's atoms differ by 0.05 e or more.", "A Bader charge is not an oxidation state: in a salt it's usually smaller, and in an alloy it also counts how the atoms share the space.", "Our own script averages the atoms' charges, and gives any maximum of the density on a bond between two like atoms of a non-metal or metalloid to those atoms.", "Electrons between the atoms, as in an electride, count as an atom's unless the density has a maximum there."], "caution": "The crystal's structure or ground state is in some doubt; see the notes after the results.", "structure": {"cell": {"a": 4.268, "b": 4.711, "c": 29.008}, "sites": [["Sr", "2a", 0, 0, 0], ["Sr", "4j", 0.5, 0, 0.3525], ["Mg", "4i", 0, 0, 0.2524], ["Mg", "4j", 0.5, 0, 0.095], ["Ga", "4i", 0, 0, 0.455], ["Ga", "4j", 0.5, 0, 0.1896]], "relaxed_in": "r²SCAN", "starting_structure": "a calculated one from the Alexandria database"}, "values": {"mean_charges_e": {"Sr": 1.32, "Mg": 1.19, "Ga": -2.18}, "charges_of_unlike_sites_e": {"Mg1": 1.34, "Mg2": 1.04, "Ga1": -1.71, "Ga2": -2.65}, "mean_basin_volumes_Å3": {"Sr": 21.7, "Mg": 11.8, "Ga": 44.9}}, "ground_state": {"method": "r²SCAN", "program": "our DFT code", "energy_above_hull_meV_per_atom": 59, "magnetic_order": "none"}, "notes_on_the_results": {"notes": ["The remaining notes are on the crystal's structure and ground state.", "Another structure of this formula, one from Alexandria in space group Immm too but with its atoms arranged differently, lies 21 meV per atom below the crystal."]}, "run_times": {"this_property": ["Our DFT code, r²SCAN single point with Bader charges (11 atoms, 320 k-points): 34 s on 4 vCPUs (AMD EPYC)."]}}